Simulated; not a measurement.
{"formula": "PbSe2", "space_group": "I4/mcm", "property": "plasma frequency and Fermi velocity", "method": {"name": "r²SCAN+rVV10", "program": "The DFT code and BoltzTraP2 26.3.1", "known_error": "In our tests on 28 metals, its plasma frequencies missed the measured ones by 13% in the median and were mostly too high, most of all in the magnets Fe and FeSn, at 1.7 and 2.6 times the measured."}, "caution": "Some of these results are doubtful; see the notes after them.", "structure": {"cell": {"a": 6.445, "c": 7.728}, "sites": [["Pb", "4a", 0, 0, 0.25], ["Se", "8h", 0.1303, 0.6303, 0]], "relaxed_in": "r²SCAN+rVV10", "starting_structure": "a calculated one from the Materials Project"}, "values": {"plasma_frequency_eV": null, "rms_fermi_velocity_1e5_m_per_s": null, "resistivity_times_mean_free_path_1e-16_ohm_m2": null}, "ground_state": {"method": "r²SCAN+rVV10", "program": "dft", "energy_above_hull_meV_per_atom": 31, "magnetic_order": "none"}, "notes_on_the_results": {"notes": ["BoltzTraP2 interpolated the bands from 2041 irreducible k-points. The sums over the Fermi surface are at 300 K, without spin–orbit coupling. The plasma frequency is Drude's, unscreened. All electrons are taken to have one mean free path λ, which isn't calculated. Correlations that make electrons heavier are left out. The figures below failed a check, so they are only a guide, and aren't given as values.", "The plasma frequency is 0.34 eV in the ab plane and 0.34 along c, with a root mean square of 0.34. The root-mean-square velocity is 3.60 × 10⁵ m/s.", "The resistivity times λ is 1600 × 10⁻¹⁶ Ω m² in the ab plane and 1600 along c, with a harmonic mean of 1600. A product of over 999 isn't given as a value, since it is only rough, and the k-mesh's noise can make it far too low.", "With under 0.02 states per eV and atom at the Fermi level the sums are unsure, since the k-meshes may miss or misjudge such small pockets of carriers.", "The remaining notes are on the crystal's structure and ground state.", "The ground state's bands, in r²SCAN+rVV10, touch or overlap only slightly, and that functional can close a real gap."]}, "run_times": {"this_property": ["r²SCAN+rVV10 single point with band energies, 2 runs (6 atoms, 128 k-points): 7 s (bands at 50 k-points) and 16 s (bands at 126 k-points) on 4 vCPUs (AMD EPYC).", "r²SCAN+rVV10 single point with band energies, 7 runs (6 atoms, 128 k-points): from 6 s (bands at 301 k-points) to 45 s (bands at 2,041 k-points) on 16 vCPUs (AMD EPYC), summing to 2.0 min.", "BoltzTraP2, band interpolation and Boltzmann transport, 5 runs (6 atoms, 3 bands): from 3 s (50 irreducible k-points) to 38 s (2,041 irreducible k-points) on 4 vCPUs (AMD EPYC), summing to 56 s.", "Together these used 37 vCPU-minutes."]}}